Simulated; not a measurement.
{"formula": "CrGeTe6", "space_group": "C2/m", "property": "plasma frequency and Fermi velocity", "method": {"name": "r²SCAN+rVV10", "program": "The DFT code and BoltzTraP2 26.3.1", "known_error": "In our tests on 28 metals, its plasma frequencies missed the measured ones by 13% in the median and were mostly too high, most of all in the magnets Fe and FeSn, at 1.7 and 2.6 times the measured."}, "notes": ["BoltzTraP2 interpolated the bands from 925 irreducible k-points. The sums over the Fermi surface are at 300 K, without spin–orbit coupling. The plasma frequency is Drude's, unscreened. All electrons are taken to have one mean free path λ, which isn't calculated. Correlations that make electrons heavier are left out.", "These are the figures of the magnetic order that is given, and can change much with that order.", "The remaining notes are on the crystal's structure and ground state.", "r²SCAN+rVV10 can give a metal moments that are too large, or that the real one lacks, and can choose the wrong order."], "caution": "The crystal's structure or ground state is in some doubt; see the notes after the results.", "structure": {"cell": {"a": 14.31, "b": 3.926, "c": 17.167, "beta": 100.21}, "sites": [["Cr", "4i", 0.2073, 0, 0.2455], ["Ge", "4i", 0.2389, 0, 0.4047], ["Te", "4i", 0.0883, 0, 0.1066], ["Te", "4i", 0.108, 0, 0.6379], ["Te", "4i", 0.1766, 0, 0.7971], ["Te", "4i", 0.3392, 0, 0.991], ["Te", "4i", 0.3708, 0, 0.5376], ["Te", "4i", 0.4214, 0, 0.7428]], "relaxed_in": "r²SCAN+rVV10", "starting_structure": "a calculated one from the Open Quantum Materials Database"}, "values": {"plasma_frequency_eV": 1.98, "rms_fermi_velocity_1e5_m_per_s": 3.68, "resistivity_times_mean_free_path_1e-16_ohm_m2": 51.8, "lowest_plasma_frequency_eV": 1.0, "highest_plasma_frequency_eV": 2.94, "resistivity_times_mean_free_path_along_best_axis_1e-16_ohm_m2": 25.5, "resistivity_times_mean_free_path_along_worst_axis_1e-16_ohm_m2": 145, "spin_polarisation_of_current_percent": 6}, "ground_state": {"method": "r²SCAN+rVV10", "program": "dft", "energy_above_hull_meV_per_atom": 128, "magnetic_order": "ferromagnetic", "kind_of_order_is_decided_in_this_method": false}, "notes_on_the_results": {"notes": ["The plasma frequency is 2.94 eV along b, 1.45 at 18° from [10−1] and 1.00 at 8° from [101], with a root mean square of 1.98.", "The resistivity times λ is 25.5 × 10⁻¹⁶ Ω m² along b, 84.4 at 11° from [10−1] and 145 along [101], with a harmonic mean of 51.8.", "The mean plasma frequency is 1.44 eV for the majority spin and 1.36 eV for the minority spin, which add in squares. In these sums the two spins have 0.18 and 0.14 states per eV and atom, with root-mean-square velocities of 3.57 and 3.82 × 10⁵ m/s. With one relaxation time, the current's spin polarisation is 6%, in favour of the majority spin.", "The remaining notes are on the crystal's structure and ground state.", "The crystal's relaxation moved far from the starting structure.", "The magnetic order is undecided, since the lowest states are too close to rank with confidence."]}, "run_times": {"this_property": ["r²SCAN+rVV10 single point with band energies, 8 runs (16 atoms, 216 k-points, spin-polarised): from 73 s (bands at 60 k-points) to 2.3 min (bands at 392 k-points) on 16 vCPUs (AMD EPYC), summing to 16 min.", "BoltzTraP2, band interpolation and Boltzmann transport, 4 runs (16 atoms, 14 bands): from 3 s (60 irreducible k-points) to 5 s (925 irreducible k-points) on 4 vCPUs (Intel Xeon), summing to 14 s.", "Together these used 4.3 vCPU-hours."]}}